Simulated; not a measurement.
{"property": "XPS core-level shifts at a defect", "host": "4H-SiC", "formula": "SiC", "space_group": "P6_3mc", "defect": "S on a site of C next to Si on a site of C", "symbol": "S_C–Si_C(+2)", "charge": 2, "series": ["Core-level shifts of S in 4H-SiC", "Core-level shifts of the host's atoms around a guest on a site of C next to Si on a site of C in 4H-SiC"], "method": "Every value is calculated by DFT, and not measured, in the plane-wave PAW program VASP 6.6.1. The cell has 160 sites, on a lattice from r²SCAN in our DFT code, with one mean-value k-point, a cutoff of 410 eV and the PAW files C, S_GW and Si_GW. The start is the lowest state of this charge in an earlier search of many sites, shapes and spins, in r²SCAN and HSE06. Its relaxation is in the meta-GGA r²SCAN, as a closed shell. That state's bonds, charges and core levels are used to choose at most three atoms, within 5.5 Å of the defect. On that structure, r²SCAN, the screened hybrid HSE06 and the GGA PBEsol give each one's binding energy as the difference of two total energies (ΔSCF), without and with a whole core hole. Its electron leaves the cell, the valence electrons relax, and the atoms and the other core electrons are held. The hole has no spin, and there is no spin–orbit coupling. Such an energy holds a constant of the PAW file, so only its shift is given, from a reference in the same supercell. Our own code aligns each cell with the perfect one by its far atoms' core levels, and takes out the potential of a charged defect's images, as Kumagai and Oba's point charges (Phys. Rev. B 89, 195205) in the crystal's calculated static permittivity. Bader charges are from critic2, with the smooth valence density summed in the whole density's basins, so they can differ from all-electron ones. The warm-ups start from neutral atoms' density, which in a charged cell draws a harmless warning from VASP's mixer (BRMIX).", "definitions": "A positive shift is to a higher binding energy. It's that between two peaks of one sample, with one Fermi level, in the limit of few defects. A defect that moves the Fermi level also moves all the peaks together, which isn't counted. A charged defect's own potential is counted, with no screening by free carriers or by a nearby defect of the other sign. The initial-state part is from the Kohn–Sham core level in the ground state, and the screening part is the rest, which is negative where the electrons screen the hole better than at the reference. The final state is the one that an SCF with a closed shell reached, and there are no satellites, widths or intensities. Few atoms lie beside a dilute defect, so a shift doesn't show that its peak could be seen. A small v is a vacancy.", "lab_check": "This method missed its lab check, whose mark was a mean miss of 25%. On 36 shifts of a host's atom with one or two known bonds changed, r²SCAN's mean miss was 0.63 eV, or 56% of the measured shifts' mean size (59% in HSE06 and 52% in PBEsol). Of the 34 that were measured at 0.3 eV or more, it gave 33 the right sign and 1 almost no shift, but it gave the smaller shift of Si–H in silicon the wrong sign. All are lines of O, C, Si, Ge or As, so no metal's line was checked, and none was measured at a lone defect in a bulk crystal. They are of the same bond at a surface, at an interface or in a film, where its strain, screening and charge differ. Our shift was too large in 13 of the 14 where our defect was charged (mostly O–H), and too small in 15 of the 22 where it was neutral. On 6 shifts between two forms of a guest, mostly in heavily doped or implanted samples, r²SCAN's mean miss was 2.55 eV (89%), with every sign right. Most of that miss is from two shifts in SiO₂ between forms of opposite charge, which it made about 2.5 times too large.", "known_error": "In our tests in r²SCAN, a cell about twice as large moved 35 shifts at 16 charged defects by a mean 0.02 eV (1.5% of their mean size) and at most 0.08, and 12 shifts at 6 neutral ones by a mean 0.04 eV (6%) and at most 0.15, at a deep defect in silicon. A cutoff of 600 eV with harder PAW files for the light elements moved 20 shifts by a mean 0.01 eV (0.7%). Like atoms' core levels in the perfect cells differ by up to 0.04 eV, and mostly by under 0.01, so a shift of under 0.1 eV means little. Searching 61 defects again, with three times the random moves, found a lower state at 7 of their 183 stable charges (4%).", "notes": ["In our tests on a few gas molecules, the frozen core of this PAW file for S made S 2p shifts about 6% larger than all-electron ΔSCF's in PySCF.", "In our tests on a few gas molecules, the frozen core of this PAW file for Si made Si 2p shifts about 10% larger than all-electron ΔSCF's in PySCF with bonds to F or Cl, and about 20% with bonds to O."], "lines": [{"line": "S 2p", "atom": "S2", "which": "the defect's own S", "neighbours_in_r²SCAN": "4 Si at 2.16 to 2.21 Å", "against": "the line of S_C(+2) in the same crystal", "shift_eV": {"r²SCAN": -0.09, "HSE06": -0.08, "PBEsol": -0.08}, "agreement_between_methods": "The three methods agree that it's within 0.1 eV of zero. They span 0.01 eV.", "parts_in_r²SCAN_eV": {"initial_state": -0.04, "screening": -0.05}, "alignment_and_images_included_in_r²SCAN_eV": 0.04, "reference_sites_in_r²SCAN": [{"neighbours": "4 Si at 2.18 to 2.19 Å", "Bader_charge_e": -1.59}]}, {"line": "Si 2p", "atom": "Si1", "which": "part of the defect itself, on no site of Si's own or sharing one", "neighbours_in_r²SCAN": "4 Si at 2.13 to 2.16 Å", "against": "the mean line of Si's sites in the perfect crystal", "shift_eV": {"r²SCAN": -2.24, "HSE06": -2.19, "PBEsol": -1.96}, "agreement_between_methods": "The three methods agree on the sign. They span 0.28 eV, or 13% of their mean size.", "parts_in_r²SCAN_eV": {"initial_state": -1.94, "screening": -0.3}, "alignment_and_images_included_in_r²SCAN_eV": 0.78, "reference_sites_in_r²SCAN": [{"share": 0.5, "neighbours": "4 C at 1.88 to 1.89 Å", "Bader_charge_e": 2.74, "shift_from_the_mean_eV": -0.02}, {"share": 0.5, "neighbours": "4 C at 1.89 to 1.90 Å", "Bader_charge_e": 2.73, "shift_from_the_mean_eV": 0.02}]}, {"line": "C 1s", "atom": "C18", "which": "of the C at and around the defect, the one with the largest initial-state shift, which is on or near a site of its own, 3.1 Å from the nearest part of the defect", "neighbours_in_r²SCAN": "4 Si at 1.84 to 1.90 Å", "against": "the line of C on the same kind of site in the perfect crystal", "shift_eV": {"r²SCAN": 0.94, "HSE06": 0.95, "PBEsol": 0.91}, "shift_from_the_mean_line_of_all_its_sites_eV": {"r²SCAN": 0.92, "HSE06": 0.93, "PBEsol": 0.89}, "agreement_between_methods": "The three methods agree on the sign. They span 0.04 eV, or 4% of their mean size.", "parts_in_r²SCAN_eV": {"initial_state": 0.96, "screening": -0.02}, "alignment_and_images_included_in_r²SCAN_eV": 0.75, "reference_sites_in_r²SCAN": [{"is_this_atom's": true, "share": 0.5, "neighbours": "4 Si at 1.88 to 1.90 Å", "Bader_charge_e": -2.73, "shift_from_the_mean_eV": -0.03}, {"share": 0.5, "neighbours": "4 Si at 1.89 Å", "Bader_charge_e": -2.73, "shift_from_the_mean_eV": 0.03}]}], "structure_in_r²SCAN": {"shape": "One Si lies on a 4-fold site of C, with 4 Si at 2.13 to 2.16 Å. One S lies on a 4-fold site of C, with 4 Si at 2.16 to 2.21 Å. Those two atoms are 3.13 Å apart. The site of C that holds Si is of kind 2 of 2, which has 4 Si at 1.89 Å in the perfect crystal. The site of C that holds S is of kind 2 of 2, which has 4 Si at 1.89 Å in the perfect crystal.", "largest_force_eV_per_Å": 0.02, "triplet_above_the_closed_shell_at_this_structure_and_k_point_eV": 2.63, "nearest_and_most_shifted_atoms": {"columns": "atom, x, y and z (Å from the defect's middle), and initial-state shift (eV; C 1s, S 2p and Si 2p) from its own site in the perfect crystal, or for one of the defect's own atoms from its reference", "rows": ["Si1 -0.801 1.344 -0.010 -1.94", "S2 0.801 -1.344 0.010 -0.04", "Si3 1.008 0.636 0.873 +0.75", "Si4 -2.521 0.324 0.778 +0.21", "Si5 -0.746 1.352 -2.159 +0.26", "Si6 -0.751 3.357 0.758 +0.07", "Si7 2.557 -2.348 0.763 +1.27", "Si8 -0.996 -2.345 0.772 +1.37", "Si9 0.787 -1.321 -2.200 +1.41", "C10 2.333 -4.005 0.034 +0.73", "C11 0.792 -3.126 -2.507 +0.89", "C12 -0.762 -4.012 0.037 +0.89", "C13 2.349 -0.417 -2.504 +0.93", "C14 -2.329 2.250 -2.545 +0.58", "C15 3.903 -1.317 0.041 +0.91", "C16 -3.906 1.337 0.039 +0.59", "C17 2.346 -2.222 2.594 +0.92", "C18 -0.770 -2.210 2.597 +0.96", "C19 0.833 0.457 2.677 +0.91"]}, "references": {"S_C(+2)": "One S lies on a 4-fold site of C, with 4 Si at 2.18 to 2.19 Å. The site of C that holds S is of kind 1 of 2, which has 4 Si at 1.88 to 1.90 Å in the perfect crystal."}, "primitive_cell_Å": ["3.0779 0.0000 0.0000", "-1.5390 2.6655 0.0000", "0.0000 0.0000 10.0772"], "supercell_matrix": [[0, 4, 0], [2, -1, -1], [-5, -2, 0]], "nearest_image_Å": 12.3}, "run_times": ["r²SCAN relaxation in VASP, with core levels and a triplet's single point, 2 runs (160 atoms): 292 to 320 s each on 16 vCPUs (AMD EPYC).", "r²SCAN relaxation of the perfect cell in VASP, with core levels and Bader charges (160 atoms): 369 s on 16 vCPUs (AMD EPYC).", "r²SCAN single point in VASP, and its Bader charges in critic2, 3 runs (160 atoms): 202 to 278 s each on 16 vCPUs (AMD EPYC).", "r²SCAN single points without a core hole and with each, in VASP, from a semilocal warm-up, 4 runs (160 atoms): 341 to 752 s each on 16 vCPUs (AMD EPYC).", "HSE06 single point without a core hole, in VASP, from a semilocal warm-up, 3 runs (160 atoms): 472 to 710 s each on 16 vCPUs (AMD EPYC, Intel Xeon).", "HSE06 single point with a core hole, in VASP, from a semilocal warm-up, 8 runs (160 atoms): 397 to 755 s each on 16 vCPUs (AMD EPYC).", "PBEsol single points without a core hole and with each, in VASP, from a semilocal warm-up, 4 runs (160 atoms): 191 to 336 s each on 16 vCPUs (AMD EPYC).", "PBEsol single point without a core hole, in VASP, from a semilocal warm-up (160 atoms): 72 s on 16 vCPUs (AMD EPYC)."]}